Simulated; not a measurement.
{"formula": "Y4C2Se", "space_group": "R-3m", "property": "electric field gradients and quadrupole couplings", "method": {"name": "r²SCAN+rVV10", "program": "dft", "known_error": "In our tests on 74 crystals, 83 quadrupole couplings of various elements lay typically 10% from the measured ones, and within 25% four times in five, though small ones can be far off."}, "notes": ["The gradients are for atoms at rest. Vzz is the tensor's principal value of largest size. A site's number counts its element's sites in the structure's order."], "caution": "Some of these results are doubtful; see the notes after them.", "values": {"sites": {"Y1": {"Vzz_1e21_V_per_m2": -0.27, "asymmetry": 0.0}, "Y2": {"Vzz_1e21_V_per_m2": 0.06, "asymmetry": 0.0}, "C": {"Vzz_1e21_V_per_m2": 0.48, "asymmetry": 0.0, "Vzz_axis": "along c"}, "Se": {"Vzz_1e21_V_per_m2": 4.86, "asymmetry": 0.0}}}, "structure": {"cell": {"a": 3.693, "c": 38.429}, "sites": [["Y", "6c", 0, 0, 0.1196], ["Y", "6c", 0, 0, 0.2831], ["C", "6c", 0, 0, 0.4199], ["Se", "3a", 0, 0, 0]], "relaxed_in": "r²SCAN+rVV10", "starting_structure": "a calculated one from the Alexandria database"}, "ground_state": {"method": "r²SCAN+rVV10", "program": "dft", "energy_above_hull_meV_per_atom": 26, "magnetic_order": "none"}, "notes_on_the_results": {"notes": ["By Löwdin's projections, C's p orbital along the axis of Vzz holds 1.17 electrons, and the two across it 1.18 each on average. These counts move charge from anions to cations, so they compare only between sites with like neighbours, and to about 0.03 electron. In our tests an imbalance of under 0.2 electron followed the gradient poorly.", "At Y1, Y2 and Se, a coarser mesh of k-points may change the gradient by up to a quarter, or by 0.04 × 10²¹ V/m² where it is small."]}, "run_times": {"this_property": ["r²SCAN+rVV10 single point with electric field gradients, 2 runs (7 atoms): 11 s (3,125 k-points) and 11 s (1,568 k-points) on 16 vCPUs (AMD EPYC).", "r²SCAN+rVV10 single point (7 atoms, 675 k-points): 18 s on 4 vCPUs (AMD EPYC).", "Together these used 7.1 vCPU-minutes."]}}